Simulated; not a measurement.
{"formula": "RhBiSb", "space_group": "P2_1/c", "property": "electric field gradients and quadrupole couplings", "method": {"name": "r²SCAN", "program": "dft", "known_error": "In our tests on 74 crystals, 83 quadrupole couplings of various elements lay typically 10% from the measured ones, and within 25% four times in five, though small ones can be far off."}, "notes": ["The gradients are for atoms at rest. Vzz is the tensor's principal value of largest size. A coupling is the size of eQVzz/h, for the isotope's tabulated quadrupole moment Q (Stone, IAEA, INDC(NDS)-0833, 2021, and for Bi arXiv:2503.19488). The gradients are calculated with harder PAW data than usual, which can change the gradients at elements other than Bi by about a tenth.", "Spin–orbit coupling is left out, which can move the gradients at and beside Bi and Sb. In our tests it moved some heavy elements' by next to nothing, and Bi's in Bi₂Se₃ by over half."], "caution": "Some of these results are doubtful; see the notes after them.", "structure": {"cell": {"a": 6.81, "b": 6.736, "c": 6.879, "beta": 116.98}, "sites": [["Rh", "4e", 0.2409, 0.0081, 0.2207], ["Bi", "4e", 0.1559, 0.6397, 0.3262], ["Sb", "4e", 0.3519, 0.1382, 0.6266]], "relaxed_in": "r²SCAN", "starting_structure": "a calculated one from the Open Quantum Materials Database"}, "values": {"sites": {"Rh": {"Vzz_1e21_V_per_m2": 5.07, "asymmetry": 0.63}, "Bi": {"Vzz_1e21_V_per_m2": -49.8, "asymmetry": 0.81, "Vzz_axis": "at 37° to its shortest bond (to Rh)", "isotope": "209Bi", "quadrupole_coupling_size_MHz": 508, "highest_NQR_line_MHz": 80.0}, "Sb": {"Vzz_1e21_V_per_m2": -13.8, "asymmetry": 0.5, "isotope": "121Sb", "quadrupole_coupling_size_MHz": 181, "highest_NQR_line_MHz": 51.9}}}, "ground_state": {"method": "r²SCAN", "program": "dft", "energy_above_hull_meV_per_atom": 29, "magnetic_order": "none"}, "notes_on_the_results": {"notes": ["By Löwdin's projections, Bi's p orbital along the axis of Vzz holds 1.16 electrons, and the two across it 0.98 each on average. These counts move charge from anions to cations, so they compare only between sites with like neighbours, and to about 0.03 electron. In our tests an imbalance of under 0.2 electron followed the gradient poorly.", "At Rh and Sb, a coarser mesh of k-points may change the gradient by up to a quarter, or by 0.04 × 10²¹ V/m² where it is small.", "Where the asymmetry is near 1, Vzz's sign and axis say little.", "The remaining notes are on the crystal's structure and ground state.", "Started from a learned potential's guess instead, DFT relaxes the crystal into another form, with space group P2_1/c and 23.51 Å³ per atom, which is 29 meV per atom lower.", "The crystal lies 29 meV per atom above another structure of this formula, one built by analogy with a form of RhSbAs, in space group P2_1/c too but with its atoms arranged differently.", "Spin–orbit coupling takes the ground state's density of states at the Fermi level from 0.13 to 0.10 per eV per atom."]}, "run_times": {"this_property": ["r²SCAN single point with electric field gradients, 2 runs (12 atoms, 800 eV cutoff): 32 s (300 k-points) and 61 s (672 k-points) on 16 vCPUs (AMD EPYC).", "r²SCAN single point (12 atoms, 300 k-points): 21 s on 16 vCPUs (AMD EPYC).", "Together these used 30 vCPU-minutes."]}}